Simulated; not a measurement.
{"formula": "Nb6Mo5Pd", "space_group": "Immm", "property": "plasma frequency and Fermi velocity", "method": {"name": "r²SCAN", "program": "The DFT code and BoltzTraP2 26.3.1", "known_error": "In our tests on 28 metals, its plasma frequencies missed the measured ones by 13% in the median and were mostly too high, most of all in the magnets Fe and FeSn, at 1.7 and 2.6 times the measured."}, "notes": ["BoltzTraP2 interpolated the bands from 1178 irreducible k-points. The sums over the Fermi surface are at 300 K, without spin–orbit coupling. The plasma frequency is Drude's, unscreened. All electrons are taken to have one mean free path λ, which isn't calculated. Correlations that make electrons heavier are left out."], "values": {"plasma_frequency_eV": 4.38, "rms_fermi_velocity_1e5_m_per_s": 4.93, "resistivity_times_mean_free_path_1e-16_ohm_m2": 13.8, "lowest_plasma_frequency_eV": 4.07, "highest_plasma_frequency_eV": 4.87, "resistivity_times_mean_free_path_along_best_axis_1e-16_ohm_m2": 11.8, "resistivity_times_mean_free_path_along_worst_axis_1e-16_ohm_m2": 15.5}, "structure": {"cell": {"a": 4.554, "b": 6.437, "c": 13.632}, "sites": [["Nb", "4g", 0, 0.2411, 0], ["Nb", "8l", 0, 0.2539, 0.3307], ["Mo", "2b", 0, 0.5, 0.5], ["Mo", "4i", 0, 0, 0.1672], ["Mo", "4j", 0.5, 0, 0.3368], ["Pd", "2c", 0.5, 0.5, 0]], "relaxed_in": "r²SCAN", "starting_structure": "a calculated one from the Alexandria database"}, "ground_state": {"method": "r²SCAN", "program": "dft", "energy_above_hull_meV_per_atom": 22, "magnetic_order": "none"}, "notes_on_the_results": {"notes": ["The plasma frequency is 4.87 eV along b, 4.16 along c and 4.07 along a, with a root mean square of 4.38. On their own k-mesh, these sums have 0.50 states per eV and atom at the Fermi level.", "The resistivity times λ is 11.8 × 10⁻¹⁶ Ω m² along b, 14.5 along c and 15.5 along a, with a harmonic mean of 13.8."]}, "run_times": {"this_property": ["r²SCAN single point with band energies, 8 runs (12 atoms, 240 k-points): from 13 s (bands at 589 k-points) to 30 s (bands at 320 k-points) on 16 vCPUs (AMD EPYC), summing to 3.0 min.", "BoltzTraP2, band interpolation and Boltzmann transport, 4 runs (12 atoms, 9 bands): from 5 s (77 irreducible k-points) to 15 s (1,178 irreducible k-points) on 4 vCPUs (Intel Xeon), summing to 40 s.", "Together these used 50 vCPU-minutes."]}}